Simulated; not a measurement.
{"formula": "CaMg2N2", "space_group": "P-3m1", "property": "self-trapping of a carrier as a small polaron", "of": {"carrier": "hole"}, "method": {"name": "r²SCAN supercell at one k-point, searched from several distortions in PBEsol, with the carrier's self-interaction avoided by taking its energy from an orbital of the distorted, neutral cell and its forces from a run with a twentieth of it", "program": "VASP 6.6.1, with our DFT code for the permittivities", "known_error": "In 34 cases in oxides and halides, of which only three were free holes, it agreed with measurement on whether a carrier traps itself."}, "notes": ["A starting distortion around a single atom was calculated for N, and for no other element.", "The remaining notes are on the crystal's structure and ground state.", "The gap in r²SCAN is typically 20 to 30% too narrow, by our tests."], "structure": {"cell": {"a": 3.53, "c": 6.056}, "sites": [["Ca", "1a", 0, 0, 0], ["Mg", "2d", "1/3", "2/3", 0.3598], ["N", "2d", "1/3", "2/3", 0.7331]], "relaxed_in": "r²SCAN", "starting_structure": "a calculated one from the Materials Project"}, "values": {"trapping_energy_eV": 0.0}, "ground_state": {"method": "r²SCAN", "program": "our DFT code", "energy_above_hull_meV_per_atom": 0, "magnetic_order": "none"}, "notes_on_the_results": {"notes": ["The supercell has 90 atoms, and its images lie 10.6 Å apart. In that cell, at one mean-value k-point, away from Γ, VASP relaxed one starting distortion with PBEsol, in which it never bound the hole, and then that one with r²SCAN. In r²SCAN, at that k-point, the undistorted cell's highest filled orbital is 89% on N and 7% on Mg, counting only what lies within spheres about the atoms.", "No self-trapped hole was found. From the likeliest starting structure it spread too far to count as localised in both functionals, even when the forces that it exerts on the atoms were artificially increased. So the trapping energy is given as 0. A large polaron, wider than the cell, isn't ruled out."]}, "run_times": {"this_property": ["Our DFT code, r²SCAN single point (5 atoms, 196 k-points): 4 s on 4 vCPUs (AMD EPYC).", "Our DFT code, r²SCAN DFPT Γ-point phonons, permittivity and Born charges with their ground state (5 atoms, 288 k-points, further k-points of its own for the field's response): 13 s on 16 vCPUs (AMD EPYC).", "pydefect, finite-size charge corrections, 2 runs: 3 s each on 4 vCPUs (AMD EPYC)."]}}